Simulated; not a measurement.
{"formula": "Ti2PdPtZn4", "space_group": "P-4m2", "property": "orbital make-up of the electronic states", "method": {"name": "r²SCAN, with Löwdin's projections of the states", "program": "our DFT code", "known_error": "In our tests on 61 crystals, our DFT code and VASP agreed within 0.05 eV on a centre and 1 point on a share nine times in ten, but another choice of orbitals often changes a share by 10 to 60% of itself, and typically moves a centre by 0.1 eV, or by 0.3 for an early metal's d and 0.7 for a metal's p."}, "notes": ["Our DFT code projects the states on free atoms' orbitals, made orthogonal by Löwdin's method, and our own script averages over energy, so counts and shares are approximate.", "A shell's centre is the mean energy of the middle 80% of its filled states, over all its element's atoms, and its marks are the means around their 10% and 90% points. Its count includes its share of the bonds, so a formally empty shell has one too.", "In our tests against measurement (in arXiv:1505.05245 and arXiv:2007.11150), r²SCAN put the d states of Zn and Cd 1.6 to 3.2 eV too high.", "Energies are from the Fermi level, and states are counted down to −12 eV, or −17 for Ti 3d and Zn 3d. A shell may have gaps between its marks, so its centre is a mean and needn't be a level. Weight in a distant band can pull a mark far out, and the centre too.", "Densities of states are of both spins, and are converged to about 5%, except beside narrow peaks and in dips. Those at the Fermi level are averaged over about 0.1 eV, so beside a steep edge they take in its tail.", "The rest of the states lies in shells that aren't named, such as most elements' outer s, or in no orbital, as between the atoms. Most metals' empty p shells aren't projected on, so their neighbours' counts and shares take in part of that weight.", "These states are calculated without spin–orbit coupling, which would split Pt 5d."], "values": {"filled_shells": {"Ti 3d": {"electrons_per_atom": 3.2, "centre_eV": -1.82, "lower_mark_eV": -5.5, "upper_mark_eV": -0.2}, "Pd 4d": {"electrons_per_atom": 9.3, "centre_eV": -3.68, "lower_mark_eV": -5.2, "upper_mark_eV": -2.5}, "Pt 5d": {"electrons_per_atom": 9.0, "centre_eV": -3.9, "lower_mark_eV": -5.8, "upper_mark_eV": -2.5}, "Zn 3d": {"electrons_per_atom": 10.0, "centre_eV": -7.5, "lower_mark_eV": -7.9, "upper_mark_eV": -6.9}}, "states_at_the_fermi_level_per_eV_per_atom": 0.44, "mean_states_per_eV_per_atom_in_ranges_from_the_fermi_level": {"−1.5 to 0 eV": 0.57, "−0.3 to 0 eV": 0.63, "0 to 0.3 eV": 0.2, "0 to 1.5 eV": 0.73}, "shares_at_the_fermi_level_percent": {"Ti 3d": 70, "Pt 5d": 7, "Pd 4d": 3, "Zn 3d": 1, "the rest": 19}, "states_at_the_fermi_level_per_eV_per_atom_of_its_element": {"Ti 3d": 1.24, "Pd 4d": 0.1, "Pt 5d": 0.24, "Zn 3d": 0.013}}, "structure": {"cell": {"a": 4.337, "c": 6.177}, "sites": [["Ti", "2g", 0, 0.5, 0.2526], ["Pd", "1a", 0, 0, 0], ["Pt", "1c", 0.5, 0.5, 0.5], ["Zn", "1b", 0.5, 0.5, 0], ["Zn", "1d", 0, 0, 0.5], ["Zn", "2g", 0, 0.5, 0.7541]], "relaxed_in": "r²SCAN", "starting_structure": "a calculated one from the Open Quantum Materials Database"}, "ground_state": {"method": "r²SCAN", "program": "our DFT code", "energy_above_hull_meV_per_atom": 44, "magnetic_order": "none"}, "notes_on_the_results": {"notes": ["Within 1.5 eV of the Fermi level the density of states, per eV and atom and averaged over about 0.1 eV, is highest (2.11) at +1.35 eV. Within 1.5 eV of the Fermi level it is lowest (0.15) at +0.20 eV."]}, "run_times": {"this_property": ["Our DFT code, r²SCAN single point with density of states (8 atoms, 384 k-points, 2,475-point k-mesh for the density of states): 72 s on 4 vCPUs (AMD EPYC)."]}}